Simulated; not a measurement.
{"material": "amorphous Hf₀.₈Ti₀.₂O₁.₄₅N₀.₃₆ on 3C-SiC", "family": "amorphous insulators on silicon, germanium and other cubic channels", "design": {"channel": "3C-SiC", "host": "Hf", "guest": "Ti", "share": 0.2, "nitrogen": 0.2}, "what": "one cell of amorphous Hf₀.₈Ti₀.₂O₁.₄₅N₀.₃₆", "formula": "Hf28Ti7N12O52", "method": "Quenched from the melt with the learned potential PET-MAD, which also gave the vibrations, and relaxed with its cell in r²SCAN (our DFT code). The gap with vibrations is from one snapshot, so its difference from the gap at rest is noisy. A gap is at Γ. It passes over one filled level for every 20 anions, and up to as many empty ones that are spread over fewer than ten atoms. The optical permittivity is from r²SCAN in VASP.", "check_against_measurements": {"summary": "This method failed its check, against internal photoemission from one group on 12 channels and photoemission from seven groups on silicon. Between channels, a change in the insulator's conduction edge over the channel's valence edge was 0.68 eV off (root mean square), where 0.5 was allowed and predicting no change gives 0.70. A change of insulator was 0.69 eV off for electrons, against 0.64, and 0.87 for holes, against 0.92. Without silica, both were about twice as far off as predicting no change. Against internal photoemission, the conduction edges of insulators other than silica lay 0.5 eV too low on silicon, on average, and 0.5 eV too high on germanium. Barriers for holes were 0.7 eV too high on average, and Al₂O₃'s and HfO₂'s on silicon 0.9 to 2.3 eV too high. Nine of the alloy channels weren't compared, SiGe among them. The channel's gap, which the barrier for electrons subtracts, is unchecked, as are the density, the permittivity and the bonds.", "properties": {}}, "caveats": ["By our own rule, a cell is partly crystallised if its cations' strongest Bragg peak is over half a perfect crystal's. Glassy ones have 0.15 to 0.4 of it, and some lie between.", "The hybrid's gaps of these glasses can miss those of real films by about 2 eV either way. Silica's is 9.9 eV against a measured 8.9 (Afanas'ev and Stesmans, 2000)."], "quench_ps": 14.1, "partly_crystallised": false, "density_g_cm3": 8.397, "optical_permittivity_zz": 4.858, "gap_ev": {"r2scan": 3.172, "hse06": 4.125, "dielectric_dependent_pbe0": 4.612, "dielectric_dependent_pbe0_with_vibrations": 4.351}, "cations": {"Hf": {"anions_around": 6.429, "median_bond_angstrom": 2.133}, "Ti": {"anions_around": 5.714, "median_bond_angstrom": 1.971}}, "largest_force_left_ev_angstrom": 0.036, "structure_from_learned_potential": {"lattice_angstrom": [[10.815, 0.0, 0.0], [0.0, 10.815, 0.0], [0.0, 0.0, 10.815]], "sites_fractional": [["O", 0.134, 0.7533, 0.8568], ["Ti", 0.0601, 0.1344, 0.9604], ["N", 0.1242, 0.3746, 0.5918], ["O", 0.5915, 0.2724, 0.1217], ["Hf", 0.4063, 0.4796, 0.5992], ["Ti", 0.5213, 0.2378, 0.5139], ["N", 0.0945, 0.2296, 0.3612], ["Hf", 0.1696, 0.4015, 0.3817], ["O", 0.4785, 0.5203, 0.1428], ["O", 0.7898, 0.5657, 0.1807], ["Hf", 0.949, 0.171, 0.2327], ["O", 0.6989, 0.9852, 0.9779], ["O", 0.0426, 0.7084, 0.1799], ["O", 0.5786, 0.3965, 0.5], ["N", 0.1611, 0.5111, 0.8601], ["Hf", 0.9206, 0.6231, 0.3089], ["Hf", 0.8386, 0.4451, 0.0422], ["Hf", 0.7675, 0.0914, 0.5189], ["N", 0.7339, 0.6882, 0.6795], ["Hf", 0.221, 0.2373, 0.7039], ["O", 0.015, 0.4823, 0.0758], ["O", 0.2584, 0.6792, 0.3845], ["Ti", 0.8587, 0.7948, 0.5197], ["Hf", 0.326, 0.5992, 0.2113], ["N", 0.1225, 0.1258, 0.5789], ["O", 0.3743, 0.1814, 0.4377], ["O", 0.0128, 0.6522, 0.647], ["O", 0.3422, 0.3124, 0.9985], ["O", 0.4589, 0.9471, 0.2552], ["Ti", 0.9963, 0.2551, 0.531], ["O", 0.8207, 0.2999, 0.9167], ["O", 0.9043, 0.0937, 0.0344], ["Hf", 0.4928, 0.132, 0.7796], ["N", 0.6313, 0.1735, 0.6427], ["N", 0.7874, 0.6507, 0.4384], ["N", 0.4059, 0.2913, 0.6688], ["O", 0.3125, 0.0732, 0.7598], ["O", 0.6588, 0.448, 0.7355], ["O", 0.7075, 0.7565, 0.9088], ["Ti", 0.3793, 0.8163, 0.3599], ["Hf", 0.34, 0.9535, 0.0926], ["Hf", 0.7123, 0.5322, 0.5617], ["Hf", 0.7558, 0.288, 0.7424], ["O", 0.8879, 0.8751, 0.685], ["O", 0.5634, 0.9544, 0.748], ["N", 0.727, 0.8164, 0.215], ["Ti", 0.9975, 0.0172, 0.6479], ["O", 0.2794, 0.7992, 0.1892], ["Hf", 0.8349, 0.914, 0.0936], ["Hf", 0.2032, 0.9293, 0.8248], ["O", 0.9738, 0.9731, 0.2232], ["O", 0.4518, 0.8568, 0.5021], ["O", 0.9186, 0.9761, 0.4904], ["O", 0.082, 0.234, 0.1039], ["O", 0.2843, 0.625, 0.6572], ["O", 0.2207, 0.024, 0.2314], ["O", 0.2529, 0.6154, 0.0407], ["Hf", 0.8677, 0.7458, 0.8101], ["Hf", 0.1088, 0.8568, 0.2755], ["O", 0.4465, 0.5177, 0.8603], ["O", 0.3373, 0.4572, 0.4393], ["O", 0.6983, 0.9, 0.4915], ["Hf", 0.6347, 0.9577, 0.307], ["O", 0.0359, 0.0177, 0.8221], ["O", 0.5207, 0.779, 0.0528], ["O", 0.8655, 0.4083, 0.631], ["O", 0.5345, 0.6158, 0.5842], ["Hf", 0.2242, 0.0948, 0.4072], ["Ti", 0.556, 0.8814, 0.9204], ["O", 0.6628, 0.5185, 0.9912], ["O", 0.4702, 0.0298, 0.9694], ["O", 0.4875, 0.6961, 0.2954], ["O", 0.4931, 0.7416, 0.7905], ["O", 0.3366, 0.8396, 0.9258], ["Hf", 0.6162, 0.6028, 0.829], ["N", 0.889, 0.1614, 0.6559], ["Hf", 0.5044, 0.385, 0.0122], ["O", 0.7467, 0.0668, 0.205], ["Hf", 0.0342, 0.487, 0.7225], ["O", 0.6157, 0.1225, 0.4089], ["O", 0.0093, 0.4847, 0.3763], ["O", 0.6, 0.2421, 0.8853], ["O", 0.9116, 0.5685, 0.8755], ["O", 0.8632, 0.2102, 0.409], ["Hf", 0.3066, 0.6476, 0.8535], ["Hf", 0.1739, 0.381, 0.0092], ["Hf", 0.5763, 0.8048, 0.6272], ["Hf", 0.0626, 0.6492, 0.9967], ["O", 0.8355, 0.2972, 0.1534], ["Hf", 0.6223, 0.6654, 0.1602], ["O", 0.2229, 0.9, 0.4276], ["O", 0.2268, 0.4424, 0.21], ["N", 0.0075, 0.7645, 0.4201], ["O", 0.1936, 0.024, 0.9937], ["O", 0.1461, 0.8848, 0.6503], ["Hf", 0.1568, 0.7358, 0.5464], ["O", 0.935, 0.7991, 0.983], ["Hf", 0.7179, 0.1734, 0.0382], ["N", 0.1121, 0.2647, 0.86]]}, "structure_after_r2scan": {"lattice_angstrom": [[10.783, 0.252, 0.384], [0.252, 10.889, -0.073], [0.384, -0.073, 10.687]], "sites_fractional": [["O", 0.1259, 0.7545, 0.8577], ["Ti", 0.0618, 0.1496, 0.9462], ["N", 0.1232, 0.362, 0.5907], ["O", 0.5945, 0.2931, 0.126], ["Hf", 0.4207, 0.4832, 0.6197], ["Ti", 0.5205, 0.242, 0.5184], ["N", 0.1025, 0.2336, 0.3574], ["Hf", 0.193, 0.3943, 0.3926], ["O", 0.4769, 0.5474, 0.1098], ["O", 0.7793, 0.5727, 0.1796], ["Hf", 0.9681, 0.1736, 0.2298], ["O", 0.7143, 0.9871, 0.965], ["O", 0.0218, 0.7347, 0.1771], ["O", 0.5885, 0.3928, 0.5013], ["N", 0.164, 0.5138, 0.8692], ["Hf", 0.9321, 0.6122, 0.3007], ["Hf", 0.8376, 0.4428, 0.0488], ["Hf", 0.7698, 0.0843, 0.5104], ["N", 0.7377, 0.6869, 0.6819], ["Hf", 0.2311, 0.2228, 0.6795], ["O", 0.009, 0.4951, 0.1022], ["O", 0.2679, 0.6749, 0.4003], ["Ti", 0.8554, 0.7877, 0.5206], ["Hf", 0.3259, 0.6102, 0.209], ["N", 0.1232, 0.1138, 0.5648], ["O", 0.3573, 0.202, 0.4506], ["O", 0.0135, 0.6259, 0.67], ["O", 0.3509, 0.3155, 0.9878], ["O", 0.4233, 0.9685, 0.269], ["Ti", 0.9975, 0.2511, 0.5261], ["O", 0.8325, 0.2968, 0.9118], ["O", 0.9134, 0.0961, 0.044], ["Hf", 0.4933, 0.1328, 0.784], ["N", 0.6332, 0.1734, 0.6414], ["N", 0.7944, 0.6444, 0.4371], ["N", 0.4115, 0.2888, 0.6771], ["O", 0.3216, 0.061, 0.7426], ["O", 0.6586, 0.4441, 0.7308], ["O", 0.6918, 0.737, 0.9348], ["Ti", 0.3663, 0.817, 0.3666], ["Hf", 0.3326, 0.9488, 0.0875], ["Hf", 0.7233, 0.5195, 0.556], ["Hf", 0.7556, 0.2801, 0.7419], ["O", 0.9029, 0.86, 0.6841], ["O", 0.5771, 0.9538, 0.7465], ["N", 0.7151, 0.821, 0.2142], ["Ti", 0.9997, 0.0102, 0.6395], ["O", 0.2655, 0.8007, 0.1991], ["Hf", 0.8347, 0.9184, 0.104], ["Hf", 0.202, 0.9297, 0.8192], ["O", 0.9491, 0.9801, 0.2381], ["O", 0.4689, 0.8634, 0.4862], ["O", 0.9275, 0.9647, 0.4866], ["O", 0.0866, 0.2489, 0.0926], ["O", 0.2895, 0.6286, 0.6675], ["O", 0.1862, 0.028, 0.2195], ["O", 0.2381, 0.6139, 0.0482], ["Hf", 0.8777, 0.7266, 0.8009], ["Hf", 0.0891, 0.8663, 0.2898], ["O", 0.4449, 0.5183, 0.8438], ["O", 0.3451, 0.4562, 0.4662], ["O", 0.7042, 0.8972, 0.494], ["Hf", 0.6047, 0.9532, 0.3147], ["O", 0.0375, 0.0269, 0.8156], ["O", 0.5017, 0.8267, 0.0625], ["O", 0.8658, 0.3912, 0.6163], ["O", 0.5449, 0.6158, 0.588], ["Hf", 0.2336, 0.0938, 0.3924], ["Ti", 0.5795, 0.8974, 0.9214], ["O", 0.6702, 0.5043, 0.9761], ["O", 0.4639, 0.0346, 0.9606], ["O", 0.4821, 0.7078, 0.2771], ["O", 0.4913, 0.7496, 0.7963], ["O", 0.3094, 0.835, 0.9371], ["Hf", 0.6145, 0.6039, 0.824], ["N", 0.8857, 0.15, 0.6498], ["Hf", 0.5114, 0.3881, 0.0038], ["O", 0.7066, 0.0598, 0.1941], ["Hf", 0.042, 0.451, 0.754], ["O", 0.6085, 0.1145, 0.4148], ["O", 0.0363, 0.4906, 0.3785], ["O", 0.6079, 0.2366, 0.8886], ["O", 0.9133, 0.5549, 0.8903], ["O", 0.8669, 0.2023, 0.4034], ["Hf", 0.3033, 0.6538, 0.8604], ["Hf", 0.1852, 0.3932, 0.023], ["Hf", 0.5743, 0.8041, 0.6242], ["Hf", 0.0504, 0.6536, 0.9999], ["O", 0.8372, 0.2943, 0.1599], ["Hf", 0.6254, 0.6835, 0.1315], ["O", 0.216, 0.9066, 0.4226], ["O", 0.2505, 0.4418, 0.2136], ["N", 0.0108, 0.7473, 0.4264], ["O", 0.1956, 0.0426, 0.9785], ["O", 0.1524, 0.8714, 0.6479], ["Hf", 0.1474, 0.7127, 0.5623], ["O", 0.9146, 0.7952, 0.9741], ["Hf", 0.7236, 0.1772, 0.0468], ["N", 0.1162, 0.2783, 0.8418]]}, "run_times": ["r²SCAN and HSE06 on the channel's crystal in our DFT code (8 atoms): 9 s on 16 vCPUs (AMD EPYC).", "melt, quench and vibrations of the glass with PET-MAD, 6 runs (99 atoms): 696 to 803 s each on 4 vCPUs (Intel Xeon).", "r²SCAN relaxation of the glass in our DFT code, 6 runs (99 atoms): 232 to 465 s each on 16 vCPUs (AMD EPYC, Intel Xeon).", "levels of the glass in our DFT code, once with HSE06 and twice with dielectric-dependent PBE0, 6 runs (99 atoms): 440 to 989 s each on 16 vCPUs (AMD EPYC, Intel Xeon).", "melt and quench of the insulator on the channel with PET-MAD, 10 runs (233 atoms): 725 to 1,507 s each on 16 vCPUs (AMD EPYC, Intel Xeon).", "r²SCAN relaxation of the stack in our DFT code, 10 runs (233 atoms): 104 to 353 s each on 16 vCPUs (AMD EPYC, Intel Xeon)."]}